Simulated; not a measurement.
{"material": "amorphous Ga₉₅In₅ oxide", "family": "amorphous oxide semiconductors", "design": {"base": "Ga", "second": "In", "second_percent": 5, "third": null, "third_percent": 0, "fourth": null, "fourth_percent": 0}, "nominal_atomic_percent": {"Ga": 38.0, "In": 2.0, "O": 60.0}, "method": "One cell of this glass, which learned potentials quenched from the melt and DFT then relaxed. One cell's values scatter about the glass's. Springs kept the hot anions from pairing. So fast a quench leaves more disorder than a real glass has, and the composition may really crystallise or unmix. VASP then calculated the cells in r²SCAN+rVV10 at one k-point, without spin. A cell counts as relaxed if no force is over 0.15 eV/Å. A learned potential proposes how the ions follow a strain or a field, and directions in which it slides are pinned. That can leave one cell's modulus a fifth too high. The moduli are Voigt's averages, an upper bound. Neighbours are counted within 1.32 times the cation's usual distance to its three nearest anions, and their means are over the cations. The mean bond length averages each kind of bond's median. The formation energy is from the elements' crystals and molecules, whose runs had their own cutoff and k-meshes, with no correction. The electrons' responses are plain r²SCAN's. The spectrum is of independent electrons on a finer mesh, with the empty bands raised by HSE06's shift. Tauc's line is fitted where α is 30,000 to 200,000 per cm, and no gap is given where it ends well below the cells' lowest transitions. The index is at 633 nm, from ε∞ in a finite field, with that spectrum's dispersion.", "check_against_measurements": {"summary": "Against measurements on dense films and bulk glasses of oxides and oxynitrides, this method's mean error, and its root-mean-square error in a change, were: density 1% low and 5% (45 cases); Young's modulus 18% low and 21% (29 cases); index 1% high and 3% (34 cases); dielectric constant κ 3% low and 37% (76 cases); Tauc gap 13% low and 23% (31 cases, and 1 with no value). Over amorphous materials of all sorts, they were 1% high and 2% for 50 bond lengths, and 1% high and 13% for 53 coordination numbers. No formation energy or thermal conductivity was compared.", "properties": {"density": {"bar": "met", "least_change_taken_as_resolved": "12%"}, "Young's modulus": {"bar": "missed, with an error in a change of 21% (23% among films), against a bar of 11% and 64% for predicting no change", "least_change_taken_as_resolved": "26%"}, "refractive index": {"bar": "missed, with an error in a change of 4.1% among films, against a bar of 3.5% and 19% for predicting no change", "least_change_taken_as_resolved": "7%"}, "dielectric constant κ": {"bar": "missed, with an error in a change of 37% (45% among films), against a bar of 15% and 90% for predicting no change", "least_change_taken_as_resolved": "57%"}, "mean bond length": {"bar": "missed, with an error in a change of 2.7% among films, against a bar of 2% and 22% for predicting no change", "least_change_taken_as_resolved": "4%"}, "mean coordination number": {"bar": "missed, with an error in a change of 13% (15% among films), against a bar of 10% and 69% for predicting no change", "least_change_taken_as_resolved": "17%"}}}, "atoms_in_the_cell": {"Ga": 38, "In": 2, "O": 60}, "density_g_per_cm3": 5.569, "youngs_modulus_gpa": 136.004, "mean_coordination": 4.875, "mean_bond_length_angstrom": 1.927, "formation_energy_ev_per_atom": -2.007, "bulk_modulus_gpa": 117.379, "shear_modulus_gpa": 52.034, "failures": [], "structure_from_the_learned_potential": {"cubic_cell_side_angstrom": 10.556, "positions_angstrom": {"Ga": [[9.307, 4.083, 2.96], [9.336, 0.039, 8.044], [0.346, 9.637, 0.029], [1.672, 7.081, 1.306], [6.663, 3.585, 6.737], [5.18, 0.609, 1.476], [1.386, 5.484, 9.028], [2.209, 1.542, 0.497], [9.807, 3.077, 0.016], [2.494, 7.0, 6.701], [5.834, 9.309, 3.712], [9.377, 2.495, 5.984], [9.56, 6.522, 0.202], [2.089, 2.079, 5.242], [1.708, 2.278, 8.287], [1.013, 4.715, 5.277], [10.024, 7.43, 6.886], [0.623, 9.195, 4.8], [3.171, 7.158, 4.005], [5.232, 1.289, 5.144], [7.765, 0.6, 0.035], [1.936, 10.154, 7.708], [1.663, 4.282, 2.139], [6.344, 5.93, 10.297], [3.338, 8.203, 9.484], [2.794, 10.308, 3.153], [6.572, 5.409, 2.924], [9.24, 6.623, 3.791], [5.037, 7.873, 1.366], [7.295, 2.034, 3.336], [8.143, 10.026, 5.485], [5.008, 8.976, 6.631], [8.689, 5.232, 8.315], [6.543, 3.156, 9.693], [6.864, 8.336, 9.033], [6.861, 6.76, 6.006], [4.68, 3.497, 1.806], [4.397, 4.418, 5.006]], "In": [[10.158, 1.006, 2.841], [4.921, 0.796, 8.572]], "O": [[7.525, 3.849, 2.58], [1.672, 9.268, 9.386], [1.266, 8.788, 6.55], [2.751, 6.739, 8.51], [9.283, 4.75, 10.079], [3.066, 1.395, 9.412], [3.889, 2.66, 5.179], [9.317, 5.968, 2.058], [10.333, 6.529, 8.747], [2.917, 3.11, 1.405], [3.201, 7.967, 0.788], [5.549, 4.205, 0.341], [1.719, 3.622, 3.912], [2.629, 1.159, 6.855], [9.294, 10.202, 9.888], [8.976, 9.049, 7.081], [1.984, 4.067, 8.114], [0.823, 2.397, 10.028], [5.491, 0.197, 6.619], [6.696, 8.631, 5.244], [9.685, 10.198, 4.374], [0.108, 7.973, 0.852], [5.288, 7.604, 9.997], [4.719, 7.763, 3.225], [9.108, 2.406, 4.094], [6.075, 7.705, 7.486], [2.084, 6.096, 2.784], [0.858, 0.328, 1.309], [3.748, 7.967, 5.738], [4.362, 10.447, 4.134], [1.341, 5.473, 0.385], [10.493, 3.25, 1.813], [7.929, 7.124, 9.944], [10.015, 7.746, 4.913], [8.246, 2.304, 9.894], [5.854, 1.415, 10.53], [6.895, 4.892, 8.862], [0.863, 6.136, 6.473], [5.951, 9.512, 1.787], [2.987, 5.631, 5.262], [6.329, 6.509, 1.502], [3.858, 9.427, 8.162], [5.808, 2.638, 8.07], [6.5, 2.682, 5.107], [5.481, 2.019, 2.613], [6.827, 10.127, 9.211], [6.94, 0.315, 4.194], [5.783, 5.126, 6.069], [4.852, 4.737, 3.207], [1.512, 0.724, 4.074], [0.443, 0.761, 7.935], [9.922, 5.0, 4.419], [3.377, 0.321, 1.494], [0.61, 2.972, 6.102], [8.502, 0.985, 6.643], [8.455, 6.386, 6.875], [7.441, 6.364, 4.203], [8.498, 3.718, 7.087], [8.252, 1.06, 1.817], [1.972, 8.669, 3.564]]}}, "structure_relaxed_by_dft": {"cubic_cell_side_angstrom": 10.461, "positions_angstrom": {"Ga": [[9.312, 4.001, 2.9], [9.318, 0.366, 7.899], [0.149, 9.482, 10.451], [1.374, 7.002, 1.559], [6.66, 3.735, 6.82], [5.209, 0.544, 1.504], [1.467, 5.176, 9.075], [2.312, 1.379, 0.485], [9.665, 3.351, 10.329], [3.058, 5.856, 6.87], [5.79, 9.058, 3.738], [9.387, 2.867, 5.814], [8.812, 6.649, 0.733], [2.077, 1.944, 5.051], [1.74, 2.468, 7.925], [1.239, 4.654, 4.981], [10.39, 7.217, 6.773], [0.56, 9.163, 4.735], [3.105, 6.904, 4.183], [5.208, 1.152, 5.136], [7.644, 0.678, 0.01], [1.841, 10.089, 7.752], [1.675, 4.179, 1.985], [6.236, 6.141, 9.985], [3.112, 8.037, 9.531], [2.812, 10.004, 3.14], [6.585, 5.361, 2.694], [9.073, 6.37, 4.152], [4.752, 7.803, 1.424], [7.221, 2.044, 3.281], [8.062, 10.034, 5.424], [4.701, 8.805, 6.764], [8.676, 5.494, 8.322], [6.482, 3.286, 9.598], [7.335, 8.657, 8.493], [6.769, 6.752, 6.01], [4.715, 3.375, 1.599], [4.764, 4.072, 4.782]], "In": [[10.039, 0.976, 2.709], [4.834, 0.823, 8.556]], "O": [[7.526, 3.768, 2.424], [1.457, 9.015, 9.309], [0.881, 8.968, 6.574], [2.775, 6.528, 8.588], [8.922, 5.021, 10.228], [2.91, 1.461, 9.24], [3.862, 2.423, 4.915], [9.428, 5.878, 2.37], [10.452, 6.208, 8.393], [2.925, 2.994, 1.25], [2.87, 7.984, 0.989], [5.524, 4.391, 0.292], [1.545, 3.332, 3.68], [2.543, 1.062, 6.697], [9.049, 10.107, 9.696], [8.525, 9.288, 7.177], [2.593, 4.187, 7.795], [0.677, 3.403, 9.268], [5.41, 0.076, 6.643], [6.847, 8.487, 5.101], [9.475, 10.02, 4.155], [10.269, 7.936, 1.005], [4.938, 7.438, 10.107], [4.688, 7.44, 3.238], [9.045, 2.359, 3.973], [6.023, 7.726, 7.512], [1.874, 5.91, 2.998], [0.741, 0.488, 1.025], [3.733, 7.501, 5.906], [4.291, 10.1, 4.222], [1.459, 5.418, 0.522], [10.392, 3.156, 1.61], [7.898, 7.259, 9.574], [9.953, 7.653, 4.944], [8.161, 2.376, 9.778], [5.612, 1.645, 0.069], [6.816, 4.973, 8.645], [1.316, 6.149, 6.061], [5.848, 9.325, 1.853], [3.231, 5.119, 5.075], [6.875, 6.569, 1.34], [3.669, 9.367, 8.25], [5.785, 2.616, 8.008], [6.344, 2.855, 5.095], [5.404, 1.965, 2.645], [6.512, 10.096, 9.345], [6.785, 0.406, 4.24], [5.632, 5.174, 6.159], [4.899, 4.646, 2.982], [1.443, 0.539, 3.947], [0.517, 0.927, 8.263], [9.795, 4.689, 4.629], [3.385, 0.199, 1.5], [0.799, 2.984, 6.107], [8.651, 1.222, 6.403], [8.474, 6.568, 6.781], [7.276, 6.061, 4.246], [8.5, 3.866, 7.097], [8.068, 0.956, 1.8], [1.937, 8.433, 3.608]]}}, "run_times": ["melt and quench on the learned potential PET-MAD-S 1.6 (with VASP's single points, to correct its pressure), 6 runs (100 atoms): 2,442 to 5,435 s each on 16 vCPUs (AMD EPYC, Intel Xeon).", "r²SCAN+rVV10 relaxation in VASP, 6 runs (100 atoms): 579 to 6,853 s each on 16 vCPUs (AMD EPYC, Intel Xeon).", "r²SCAN response to a field in VASP, 4 runs (100 atoms): 1,282 to 3,383 s each on 16 vCPUs (AMD EPYC, Intel Xeon).", "r²SCAN+rVV10 force constants in VASP, 4 runs (100 atoms): 1,182 to 1,715 s each on 16 vCPUs (AMD EPYC, Intel Xeon).", "r²SCAN+rVV10 elastic constants in VASP, 6 runs (100 atoms): 1,715 to 4,396 s each on 16 vCPUs (AMD EPYC).", "HSE06 levels in VASP, 4 runs (100 atoms): 382 to 957 s each on 16 vCPUs (AMD EPYC).", "r²SCAN optical spectrum in VASP, 4 runs (100 atoms): 1,150 to 6,360 s each on 16 vCPUs (AMD EPYC, Intel Xeon)."]}